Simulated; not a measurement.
{"material": "Ca(111) on TiN(110) (rock salt structure)", "family": "metal films on conducting carbides and nitrides", "design": {"metal": "Ca(111)", "substrate": "TiN(110)"}, "interface": "Ca(111) on TiN(110) (rock salt structure)", "metal_structure": "fcc", "model": "A clean film on a clean face, at 0 K. It is strained to a common cell with at least six of its atoms to a layer, and never to a smaller one or a multiple of that, even where the two lattices match, so it usually meets the face at many different sites. The work of adhesion is the work to part them, or twice the metal's surface energy if that is less. The contact angle follows from it by the Young–Dupré equation.", "method": "r²SCAN+rVV10 with PAW at 450 eV, in the DFT code. The learned potential PET-MAD searched for the face's reconstruction and the film's placing, and DFT relaxed the lowest that it found, with the ceramic's lower half held and the film's outer layers rigid. There is no dipole correction. Each material's crystal and surface energy, and an insulator's band edges, were calculated once beforehand, and aren't among this design's timed runs.", "check_against_measurements": {"summary": "The work of adhesion was compared with published wetting, mostly read at second hand (Samsonov 1980, Xiao 1996, Nicholas 1998, Frage 2002, and others). Nearly all is of liquid drops, whose works were divided by 0.78, the median ratio of the liquids' measured tensions to the calculated surface energies. Only six pairs on these crystals were scored, too few for a verdict. Changes between Ag, Cu, Co and Ni on TiN were 0.89 J/m² off, against 1.68 for predicting none. The one change of substrate was 2.7 J/m² off, against a single doubtful angle for Co on ZrN, so the least change is supported only for a change of metal. On TiN and TiC, Ag, Cu, Co and Sn came out 0.5 to 1.2 J/m² too high. Pairs that reacted in the laboratory or were disputed were left out, though some are allowed here, such as Co on TiC. The angle was not scored, and the height is unchecked. Those six are all on the rock salt structure. Two that were found later, Cu on Mo₂C and Ag on Ti₂SnC, were missed by 0.1 and 0.2 J/m². The second was calculated to wet fully, so its value is just twice silver's surface energy. The other structures are unchecked, as are films of Sb, Bi and compounds.", "properties": {"work of adhesion": {"bar": "missed, with an error in a change of 1.30 J/m² where at most 0.45 was allowed, on 4 independent changes where 8 were needed", "least_change_taken_as_resolved": "1.5 J/m²"}}}, "known_limit": "The work to part is the strained film's, while the metal's surface energy is the unstrained one. The contact angle, the cap on the work of adhesion and any interface energy therefore mix the two, and may be biased where the strain changes the film's area by over 5%, as it does in this cell. The size of that bias wasn't calculated.", "caution": "Some of these results are doubtful; see the notes after them.", "work_of_adhesion_J_per_m2": 1.12, "work_to_part_J_per_m2": 2.69, "work_to_part_before_sides_relax_J_per_m2": 3.75, "work_to_part_by_PET_MAD_J_per_m2": 2.66, "contact_angle_degrees": 0, "metal_surface_energy_J_per_m2": 0.56, "ceramic_surface_energy_mean_of_both_faces_J_per_m2": 3.23, "first_layer_above_highest_ceramic_atom_angstrom": 1.83, "first_layer_to_nearest_ceramic_atom": {"Ca–Ti": {"least_angstrom": 3.2, "mean_angstrom": 3.24}, "Ca–N": {"least_angstrom": 2.36, "mean_angstrom": 2.37}}, "area_angstrom2": 101.0, "film_principal_strains": [0.0, -0.053], "angle_as_laid_between_film_shortest_in_plane_bond_and_face_shortest_repeat_degrees": 15.8, "k_mesh": [3, 3, 1], "structure_relaxed_by_PET_MAD": {"cell_angstrom": [[-8.963, -4.225, 0.0], [5.975, -8.45, 0.0], [0.0, 0.0, 30.293]], "elements": ["Ti", "Ti", "Ti", "Ti", "Ti", "Ti", "Ti", "Ti", "N", "N", "N", "N", "N", "N", "N", "N", "Ti", "Ti", "Ti", "Ti", "Ti", "Ti", "Ti", "Ti", "N", "N", "N", "N", "N", "N", "N", "N", "Ti", "Ti", "Ti", "Ti", "Ti", "Ti", "Ti", "Ti", "N", "N", "N", "N", "N", "N", "N", "N", "Ti", "Ti", "Ti", "Ti", "Ti", "Ti", "Ti", "Ti", "N", "N", "N", "N", "N", "N", "N", "N", "Ti", "Ti", "Ti", "Ti", "Ti", "Ti", "Ti", "Ti", "N", "N", "N", "N", "N", "N", "N", "N", "Ti", "Ti", "Ti", "Ti", "Ti", "Ti", "Ti", "Ti", "N", "N", "N", "N", "N", "N", "N", "N", "Ca", "Ca", "Ca", "Ca", "Ca", "Ca", "Ca", "Ca", "Ca", "Ca", "Ca", "Ca", "Ca", "Ca", "Ca", "Ca", "Ca", "Ca", "Ca", "Ca", "Ca", "Ca", "Ca", "Ca", "Ca", "Ca", "Ca", "Ca", "Ca", "Ca", "Ca", "Ca"], "positions_angstrom": [[-4.482, -2.113, 5.639], [-1.494, -6.338, 5.639], [-1.494, -2.113, 5.639], [1.494, -6.338, 5.639], [1.494, -2.113, 5.639], [-1.494, -10.564, 5.639], [4.481, -6.338, 5.639], [-4.482, -6.338, 5.639], [-4.482, -4.224, 5.5], [-1.494, -8.45, 5.5], [-1.494, -4.224, 5.5], [1.494, -8.45, 5.5], [1.494, -4.224, 5.5], [-7.469, -4.224, 5.5], [4.481, -8.45, 5.5], [-4.482, -8.45, 5.5], [-5.976, -4.225, 6.86], [-2.988, -8.45, 6.86], [-2.988, -4.225, 6.86], [-0.001, -8.45, 6.86], [-0.001, -4.225, 6.86], [5.974, -8.45, 6.86], [2.987, -8.45, 6.86], [2.987, -4.225, 6.86], [-0.0, -10.563, 6.949], [-2.988, -6.338, 6.949], [-2.988, -2.113, 6.949], [-0.0, -6.338, 6.949], [-0.0, -2.113, 6.949], [-2.988, -10.563, 6.949], [2.988, -6.338, 6.949], [-5.975, -6.338, 6.949], [-4.482, -2.112, 8.447], [-1.494, -6.338, 8.447], [-1.494, -2.112, 8.447], [1.494, -6.338, 8.447], [1.494, -2.112, 8.447], [-1.494, -10.563, 8.447], [4.481, -6.338, 8.447], [-4.482, -6.338, 8.447], [-4.482, -4.225, 8.447], [-1.494, -8.45, 8.447], [-1.494, -4.225, 8.447], [1.494, -8.45, 8.447], [1.494, -4.225, 8.447], [-7.469, -4.225, 8.447], [4.481, -8.45, 8.447], [-4.482, -8.45, 8.447], [-5.979, -4.224, 9.952], [-2.991, -8.45, 9.954], [-2.99, -4.224, 9.95], [-0.003, -8.45, 9.951], [-0.001, -4.224, 9.952], [-0.002, 0.001, 9.956], [2.986, -8.449, 9.952], [2.986, -4.224, 9.954], [-0.002, -10.562, 9.958], [-2.988, -6.337, 9.957], [-2.986, -2.111, 9.958], [0.0, -6.338, 9.957], [0.001, -2.112, 9.958], [-2.988, -10.562, 9.959], [2.989, -6.337, 9.958], [-5.976, -6.337, 9.958], [1.489, -10.562, 11.515], [-1.5, -6.338, 11.517], [-1.493, -2.112, 11.519], [1.49, -6.34, 11.517], [1.489, -2.113, 11.523], [-1.504, -10.563, 11.523], [4.478, -6.337, 11.524], [-4.487, -6.335, 11.518], [-4.484, -4.224, 11.44], [-1.499, -8.453, 11.443], [-1.493, -4.226, 11.44], [1.492, -8.453, 11.44], [1.493, -4.228, 11.443], [-7.474, -4.227, 11.446], [4.484, -8.45, 11.445], [-4.482, -8.45, 11.446], [-5.979, -4.221, 12.814], [-2.991, -8.447, 12.822], [-2.987, -4.216, 12.809], [-0.006, -8.458, 12.811], [-0.001, -4.232, 12.816], [-0.001, -0.001, 12.825], [2.988, -8.452, 12.813], [2.986, -4.226, 12.818], [-0.004, -10.564, 12.982], [-2.99, -6.335, 12.978], [-2.988, -2.115, 12.978], [-0.006, -6.342, 12.976], [0.002, -2.118, 12.986], [-2.993, -10.564, 12.993], [2.984, -6.342, 12.982], [-5.977, -6.338, 12.982], [-7.451, -6.409, 14.853], [-13.44, -10.468, 14.829], [-13.439, -6.314, 14.848], [-7.483, -10.633, 14.831], [-4.5, -10.517, 14.861], [-10.465, -10.583, 14.849], [-4.472, -14.778, 14.852], [-10.456, -14.83, 14.872], [-10.811, -8.594, 18.181], [-8.208, -5.945, 18.484], [-14.501, -7.688, 18.311], [-9.616, -12.396, 18.224], [-7.103, -9.586, 18.401], [-13.353, -11.363, 18.422], [-5.947, -13.284, 18.276], [-3.29, -10.753, 18.519], [-12.977, -9.058, 21.59], [-10.363, -6.417, 21.59], [-7.749, -3.776, 21.59], [-11.857, -12.755, 21.59], [-9.243, -10.114, 21.59], [-6.629, -7.473, 21.59], [-8.123, -13.811, 21.59], [-5.508, -11.17, 21.59], [-8.745, -8.001, 24.793], [-15.094, -9.586, 24.793], [-12.479, -6.945, 24.793], [-7.624, -11.698, 24.793], [-5.01, -9.058, 24.793], [-11.359, -10.642, 24.793], [-3.89, -12.755, 24.793], [-10.239, -14.339, 24.793]]}, "structure_relaxed_by_DFT": {"cell_angstrom": [[-8.963, -4.225, 0.0], [5.975, -8.45, 0.0], [0.0, 0.0, 30.293]], "elements": ["Ti", "Ti", "Ti", "Ti", "Ti", "Ti", "Ti", "Ti", "N", "N", "N", "N", "N", "N", "N", "N", "Ti", "Ti", "Ti", "Ti", "Ti", "Ti", "Ti", "Ti", "N", "N", "N", "N", "N", "N", "N", "N", "Ti", "Ti", "Ti", "Ti", "Ti", "Ti", "Ti", "Ti", "N", "N", "N", "N", "N", "N", "N", "N", "Ti", "Ti", "Ti", "Ti", "Ti", "Ti", "Ti", "Ti", "N", "N", "N", "N", "N", "N", "N", "N", "Ti", "Ti", "Ti", "Ti", "Ti", "Ti", "Ti", "Ti", "N", "N", "N", "N", "N", "N", "N", "N", "Ti", "Ti", "Ti", "Ti", "Ti", "Ti", "Ti", "Ti", "N", "N", "N", "N", "N", "N", "N", "N", "Ca", "Ca", "Ca", "Ca", "Ca", "Ca", "Ca", "Ca", "Ca", "Ca", "Ca", "Ca", "Ca", "Ca", "Ca", "Ca", "Ca", "Ca", "Ca", "Ca", "Ca", "Ca", "Ca", "Ca", "Ca", "Ca", "Ca", "Ca", "Ca", "Ca", "Ca", "Ca"], "positions_angstrom": [[-4.482, -2.113, 5.639], [-1.494, -6.338, 5.639], [-1.494, -2.113, 5.639], [1.494, -6.338, 5.639], [1.494, -2.113, 5.639], [-1.494, -10.564, 5.639], [4.481, -6.338, 5.639], [-4.482, -6.338, 5.639], [-4.482, -4.224, 5.5], [-1.494, -8.45, 5.5], [-1.494, -4.224, 5.5], [1.494, -8.45, 5.5], [1.494, -4.224, 5.5], [-7.469, -4.224, 5.5], [4.481, -8.45, 5.5], [-4.482, -8.45, 5.5], [-5.976, -4.225, 6.86], [-2.988, -8.45, 6.86], [-2.988, -4.225, 6.86], [-0.001, -8.45, 6.86], [-0.001, -4.225, 6.86], [5.974, -8.45, 6.86], [2.987, -8.45, 6.86], [2.987, -4.225, 6.86], [-0.0, -10.563, 6.949], [-2.988, -6.338, 6.949], [-2.988, -2.113, 6.949], [-0.0, -6.338, 6.949], [-0.0, -2.113, 6.949], [-2.988, -10.563, 6.949], [2.988, -6.338, 6.949], [-5.975, -6.338, 6.949], [-4.482, -2.112, 8.447], [-1.494, -6.338, 8.447], [-1.494, -2.112, 8.447], [1.494, -6.338, 8.447], [1.494, -2.112, 8.447], [-1.494, -10.563, 8.447], [4.481, -6.338, 8.447], [-4.482, -6.338, 8.447], [-4.482, -4.225, 8.447], [-1.494, -8.45, 8.447], [-1.494, -4.225, 8.447], [1.494, -8.45, 8.447], [1.494, -4.225, 8.447], [-7.469, -4.225, 8.447], [4.481, -8.45, 8.447], [-4.482, -8.45, 8.447], [-5.976, -4.224, 9.973], [-2.989, -8.451, 9.975], [-2.987, -4.224, 9.973], [-0.001, -8.451, 9.973], [0.001, -4.224, 9.974], [0.001, 0.001, 9.977], [2.99, -8.45, 9.973], [2.988, -4.225, 9.972], [-0.002, -10.563, 9.95], [-2.988, -6.338, 9.95], [-2.986, -2.112, 9.95], [-0.001, -6.338, 9.949], [0.001, -2.112, 9.951], [-2.988, -10.563, 9.952], [2.989, -6.337, 9.951], [-5.976, -6.338, 9.951], [1.495, -10.561, 11.489], [-1.495, -6.338, 11.493], [-1.489, -2.11, 11.496], [1.493, -6.343, 11.492], [1.494, -2.115, 11.498], [-1.498, -10.564, 11.498], [4.484, -6.336, 11.499], [-4.48, -6.332, 11.494], [-4.482, -4.222, 11.436], [-1.498, -8.451, 11.438], [-1.491, -4.224, 11.436], [1.494, -8.451, 11.435], [1.495, -4.227, 11.437], [-7.471, -4.226, 11.439], [4.486, -8.448, 11.439], [-4.482, -8.448, 11.438], [-5.977, -4.222, 12.792], [-2.99, -8.449, 12.801], [-2.984, -4.212, 12.792], [-0.004, -8.461, 12.791], [0.001, -4.231, 12.798], [0.001, 0.001, 12.804], [2.992, -8.448, 12.791], [2.988, -4.227, 12.793], [-0.003, -10.564, 12.974], [-2.988, -6.334, 12.974], [-2.982, -2.109, 12.972], [-0.003, -6.341, 12.97], [0.005, -2.115, 12.988], [-2.99, -10.561, 12.994], [2.987, -6.337, 12.977], [-5.974, -6.337, 12.978], [-7.445, -6.457, 14.835], [-13.44, -10.426, 14.813], [-13.436, -6.302, 14.812], [-7.487, -10.677, 14.811], [-4.507, -10.468, 14.848], [-10.462, -10.573, 14.811], [-4.471, -14.751, 14.836], [-10.452, -14.842, 14.848], [-10.802, -8.583, 17.969], [-8.233, -5.914, 18.358], [-14.467, -7.74, 18.104], [-9.608, -12.422, 17.959], [-7.111, -9.526, 18.208], [-13.321, -11.406, 18.268], [-5.969, -13.237, 18.062], [-3.28, -10.773, 18.385], [-12.98, -9.06, 21.42], [-10.365, -6.42, 21.42], [-7.751, -3.779, 21.42], [-11.859, -12.757, 21.42], [-9.245, -10.117, 21.42], [-6.631, -7.476, 21.42], [-8.125, -13.814, 21.42], [-5.51, -11.173, 21.42], [-8.747, -8.004, 24.623], [-15.096, -9.588, 24.623], [-12.482, -6.948, 24.623], [-7.627, -11.701, 24.623], [-5.012, -9.06, 24.623], [-11.361, -10.645, 24.623], [-3.892, -12.757, 24.623], [-10.241, -14.342, 24.623]]}, "work_of_adhesion_is_capped": "The calculated work to part is larger than the metal's own work of cohesion, so the work of adhesion is the latter. The work to part is the interface's, and a margin of under about 0.1 J/m² doesn't settle which would break first.", "notes_on_the_results": {"warnings": ["The first layer's atoms have moved sideways against one another by 1.4 Å in rms, so that layer has turned or rearranged under the rest of the film, and the results are for that structure. In PET-MAD this placing takes 2.66 J/m² to part, against a median of 2.66 for all 16."]}, "run_times": ["search of a film's placings with PET-MAD (128 atoms): 97 s on 16 vCPUs (AMD EPYC).", "r²SCAN+rVV10 relaxation of a slab, 6 runs (32 to 128 atoms): 23 to 771 s each on 16 vCPUs (AMD EPYC)."]}